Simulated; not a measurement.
{"property": "core-level binding energies and their shifts (XPS)", "surface": "bare GaAs(110)", "species": "Si(OEt)4 (tetraethoxysilane), adsorbed whole. 2 of its O are each bonded to 1 Ga of the surface.", "structure_from": "r²SCAN+rVV10 in our DFT code relaxed it, after a search with a learned potential. It's the lowest structure found in which the adsorbate stays whole, and its reactions, which may lead lower, weren't searched for. In that functional it lies at -1.32 eV from the clean slab and the free adsorbate.", "series": ["Core levels after adsorption of the compounds SiX4 on bare GaAs(110), changing the ligands", "Core levels after adsorption of Si(OEt)4 on the bare (110) faces of zinc-blende semiconductors, changing the compound"], "slab": "The slab was cut from the bulk crystal, with 5 atomic layers and a bare, relaxed back. The lowest 2 are held. Here its cell has 30 Ga, 30 As, Si, 8 C, 4 O and 20 H in all, on 1.35 nm², which makes 0.74 of the added species per nm².", "definition": "A binding energy is the energy that takes one electron out of that atom's core shell, with the other electrons relaxed and the nuclei held, as in the main line of an X-ray photoelectron spectrum (XPS). It counts from the clean face's vacuum level, with the substrate's own lines held where they are on the clean face, as spectra are aligned in practice. A measured spectrum counts from the sample's Fermi level, and so lies several eV lower, so it's the distances between the lines here, the substrate's included, that compare with one. A shift is this line less the other, so that a positive one is a higher binding energy. Its initial-state part is the change in the depth of the shell's Kohn–Sham level without a hole, and its final-state part is the rest, which is negative where the hole is better screened. Satellites, multiplets and vibrations are left out.", "method": "Plane-wave PAW DFT in VASP 6.6.1, in r²SCAN, HSE06 and PBEsol, all on that one structure, with a cutoff of 450 eV, real-space projectors, Gaussian smearing of 0.05 eV, a shifted 2×2 mesh, and the Coulomb kernel cut off across the vacuum. The PAW files are Ga_d, As_GW, Si_GW, C, O and H. Each energy is the difference of two self-consistent total energies, with and without the hole (ΔSCF). The hole is spherical and has no spin, and the rest of the core is frozen. The runs have no spin. The electron leaves the slab. Our own classical correction turns the thin slab, with a hole in every cell, into a thick solid with one hole. It treats the hole as a charge in a layered dielectric (after Komsa and Pasquarello, Phys. Rev. Lett. 110, 095505, 2013), whose permittivity is the slab's own answer to a field in r²SCAN. With a hole the bands' fillings are held, with few or no empty bands, so VASP's warnings of too few bands and of their order are expected. The energy is minimised until a step gains under 3 meV, or for at most 16 steps (twice, if those still gain over 30), in PBEsol from the ground state's orbitals, and then in each other functional from the last one's. That aims at the state which grows out of the ground state, though where the hole pulls an empty level down, electrons can drift into it. HSE06 took one point of that mesh, plus r²SCAN's change from there to the whole mesh. Charges are Bader's, from critic2, and count the hole's own. They're only a rough guide to a shift, since a hole makes its atom's basin swell, and the border between two atoms of one element moves easily. So a species' gain of Bader electrons overstates what the hole draws from the slab, most of all where its atom is bonded to the surface. A bond here is a distance within about 0.4 Å of the sum of two covalent radii.", "scale": "The calculation gives only differences, so each functional is made to match one measured line of each element, which no shift depends on: Si 2p3/2 at 107.1 eV in SiH4 gas (our estimate from the 107.3 eV that Ozaki et al., 2016 give for Si 2p, which we take for the doublet's centre); O 1s at 539.9 eV in H2O gas (as given by Ozaki et al., 2016); C 1s at 290.84 eV in CH4 gas (as given by Wang and Chong, 2025); Ga 2p3/2 at 1116.4 eV from the Fermi level in gallium (as given by the X-Ray Data Booklet), with HSE06 made to match r²SCAN on GaMe3 gas instead; As 3d5/2 at 41.7 eV from the Fermi level in arsenic (as given by the X-Ray Data Booklet), with HSE06 made to match r²SCAN on AsH3 gas instead. ", "known_errors": "Our lab check was on bare and ended faces of Si, Ge, diamond and SiC, small organic molecules on Si and Ge, and bare III–V faces. r²SCAN missed 31 measured shifts between two lines of one element in one sample by 0.12 eV on average, or 25% of their mean size (HSE06 by 0.12 eV and PBEsol by 0.14 eV), and by 0.6 at most, and had the right sign in 24 of the 25 of 0.2 eV or more. It missed 6 distances between lines of unlike elements by 0.17 eV on average, or 0.06% (HSE06 by 0.16 eV and PBEsol by 0.24 eV), and by 0.3 at most. In a change of those from one species or surface to another it missed by 0.23 eV, or 25% of the changes' mean size. That met our own marks. It had no case like this one, with such a species on this sort of substrate, so these values' errors may be larger. The scale of Ga and As is set in a metallic crystal, and carries over to other materials less well. On such scales r²SCAN's binding energies of gases were off from measurements by -0.1 to +0.1 eV for Sn, -1.2 to -0.3 eV for Ti, -1.1 to -0.3 eV for Cr, +0.3 to +0.4 eV for Fe and +0.2 to +0.9 eV for Co (at most 0.3%), and no other element was tested. A distance between such a line and another element's has that error too, and shifts between like compounds should be surer. On the molecules by which we chose the PAW files, r²SCAN's shifts differed on average from those of all-electron PySCF, whose whole core relaxes, by 0.18 eV for Si (7%; 6 molecules; 0.11 eV in the final-state part alone), 0.03 eV for O (2%; 8 molecules; 0.05 eV in the final-state part alone), 0.05 eV for C (1%; 10 molecules; 0.03 eV in the final-state part alone), 0.04 eV for Ga (2%; 4 molecules; 0.29 eV in the final-state part alone) and 0.07 eV for As (3%; 3 molecules; 0.03 eV in the final-state part alone). In tests on a few insulators and semiconductors, a line moved by 0.03 eV on average and 0.16 at most with the holes twice as far apart, at the same coverage (21 holes, in PBEsol); by 0.03 eV on average and 0.10 at most with a thicker slab (9 holes, in PBEsol); by 0.01 eV on average and 0.08 at most with a finer k-mesh (15 holes, in PBEsol); by 0.03 eV on average and 0.13 at most with a cutoff of 600 eV and exact projectors (9 holes, in r²SCAN). Between our thin slabs of one compound, the distance of the substrate's own lines from each other varies by up to about 0.4 eV (0.7 in SrTiO₃). No shift of a surface species from a free molecule was checked against measurements, and such a one also has the error of the face's vacuum level. The lines are for this coverage, and include the field of the species in the other cells. In three PBEsol tests outside metals, a quarter of the coverage moved a line by 0.14 to 0.37 eV, or 14 to 27% of the species' change to the vacuum level. A line also depends on its structure: bonds 0.02 Å shorter moved one molecule's Hf 4f by 0.22 eV.", "substrate": {"about": "Its own lines are of a hole on one atom near the clean slab's middle, which is only 4 Å under its outermost atoms, moved by their initial-state shifts to the mean of that element's atoms there.", "binding_energy_eV": {"Ga 2p3/2": {"r²SCAN": 1121.82, "HSE06": 1121.84, "PBEsol": 1121.66}, "As 3d5/2": {"r²SCAN": 45.7, "HSE06": 45.74, "PBEsol": 45.76}}, "electronic_permittivity_in_the_slab's_middle_in_r²SCAN": 12.2, "change_of_the_vacuum_level_from_the_clean_face's_in_r²SCAN_eV": -1.35}, "lines": [{"line": "Si 2p3/2", "atom": "Si1", "which_is": "Si in Si(OEt)4, bonded to 4 O", "atoms_like_it_with_itself": 1, "bond_lengths_ang": {"O": [1.61, 1.61, 1.66, 1.66]}, "height_over_the_clean_face's_outermost_heavy_atom_ang": 2.3, "binding_energy_eV": {"r²SCAN": 108.32, "HSE06": 108.36, "PBEsol": 108.05}, "shifts": [{"from": "free Si(OEt)4's Si bonded to 4 O", "eV": {"r²SCAN": 0.82, "HSE06": 0.81, "PBEsol": 0.69}, "initial-state_part_in_r²SCAN_eV": 2.27, "final-state_part_in_r²SCAN_eV": -1.45}], "in_r²SCAN": {"bader_charge_without_and_with_the_hole_e": [3.2, 3.38], "species'_gain_of_bader_electrons_with_the_hole": 0.19, "correction_for_the_hole's_images_already_included_eV": 2.69}}, {"line": "O 1s", "atom": "O2", "which_is": "O in Si(OEt)4, bonded to C and Si, and to Ga of the surface", "atoms_like_it_with_itself": 2, "bond_lengths_ang": {"C": [1.47], "Si": [1.66], "surface Ga": [2.18]}, "height_over_the_clean_face's_outermost_heavy_atom_ang": 1.3, "binding_energy_eV": {"r²SCAN": 538.06, "HSE06": 538.04, "PBEsol": 538.06}, "shifts": [{"from": "free Si(OEt)4's O bonded to C and Si", "eV": {"r²SCAN": 0.5, "HSE06": 0.5, "PBEsol": 0.4}, "initial-state_part_in_r²SCAN_eV": 2.46, "final-state_part_in_r²SCAN_eV": -1.96}], "in_r²SCAN": {"bader_charge_without_and_with_the_hole_e": [-1.38, -0.82], "species'_gain_of_bader_electrons_with_the_hole": 0.18, "range_of_the_like_atoms'_initial-state_shifts_from_this_one_eV": [0.0, 0.06], "correction_for_the_hole's_images_already_included_eV": 2.54}}, {"line": "C 1s", "atom": "C3", "which_is": "C in Si(OEt)4, bonded to 2 H, O and C", "atoms_like_it_with_itself": 4, "bond_lengths_ang": {"H": [1.09, 1.09], "O": [1.47], "C": [1.51]}, "height_over_the_clean_face's_outermost_heavy_atom_ang": 1.8, "doubt": "Its energy was slow to settle, probably as electrons drifted into a level that the hole pulls down. So every functional's value may include some or all of that transfer, and a measured line may be split, or lie higher. ", "binding_energy_eV": {"r²SCAN": 291.69, "HSE06": 291.74, "PBEsol": 291.56}, "shifts": [{"from": "free Si(OEt)4's C bonded to 2 H, O and C", "eV": {"r²SCAN": -0.31, "HSE06": -0.3, "PBEsol": -0.43}, "initial-state_part_in_r²SCAN_eV": 1.46, "final-state_part_in_r²SCAN_eV": -1.77}], "in_r²SCAN": {"bader_charge_without_and_with_the_hole_e": [0.42, -0.62], "species'_gain_of_bader_electrons_with_the_hole": 0.18, "range_of_the_like_atoms'_initial-state_shifts_from_this_one_eV": [-0.07, 0.24], "correction_for_the_hole's_images_already_included_eV": 2.56}}, {"line": "O 1s", "atom": "O4", "which_is": "O in Si(OEt)4, bonded to C and Si", "atoms_like_it_with_itself": 2, "bond_lengths_ang": {"C": [1.43], "Si": [1.61]}, "height_over_the_clean_face's_outermost_heavy_atom_ang": 3.2, "binding_energy_eV": {"r²SCAN": 537.86, "HSE06": 537.81, "PBEsol": 537.86}, "shifts": [{"from": "free Si(OEt)4's O bonded to C and Si", "eV": {"r²SCAN": 0.3, "HSE06": 0.27, "PBEsol": 0.2}, "initial-state_part_in_r²SCAN_eV": 1.64, "final-state_part_in_r²SCAN_eV": -1.34}], "in_r²SCAN": {"bader_charge_without_and_with_the_hole_e": [-1.41, -0.8], "species'_gain_of_bader_electrons_with_the_hole": 0.14, "correction_for_the_hole's_images_already_included_eV": 2.78}}, {"line": "C 1s", "atom": "C5", "which_is": "C in Si(OEt)4, bonded to 3 H and C", "atoms_like_it_with_itself": 4, "bond_lengths_ang": {"H": [1.09, 1.09, 1.09], "C": [1.51]}, "height_over_the_clean_face's_outermost_heavy_atom_ang": 3.0, "binding_energy_eV": {"r²SCAN": 290.44, "HSE06": 290.43, "PBEsol": 290.35}, "shifts": [{"from": "free Si(OEt)4's C bonded to 3 H and C", "eV": {"r²SCAN": 0.01, "HSE06": -0.01, "PBEsol": -0.09}, "initial-state_part_in_r²SCAN_eV": 1.39, "final-state_part_in_r²SCAN_eV": -1.38}], "in_r²SCAN": {"bader_charge_without_and_with_the_hole_e": [0.01, -1.13], "species'_gain_of_bader_electrons_with_the_hole": 0.12, "range_of_the_like_atoms'_initial-state_shifts_from_this_one_eV": [-0.29, 0.17], "correction_for_the_hole's_images_already_included_eV": 2.76}}, {"line": "Ga 2p3/2", "atom": "Ga6", "which_is": "surface Ga bonded to 3 As, and to O of the species", "atoms_like_it_with_itself": 2, "bond_lengths_ang": {"As": [2.41, 2.46, 2.46], "species O": [2.18]}, "height_over_the_clean_face's_outermost_heavy_atom_ang": -0.5, "binding_energy_eV": {"r²SCAN": 1122.1, "HSE06": 1122.12, "PBEsol": 1121.89}, "shifts": [{"from": "the substrate's own line", "eV": {"r²SCAN": 0.28, "HSE06": 0.29, "PBEsol": 0.24}, "initial-state_part_in_r²SCAN_eV": -0.03, "final-state_part_in_r²SCAN_eV": 0.31}], "in_r²SCAN": {"bader_charge_without_and_with_the_hole_e": [0.83, 0.79], "correction_for_the_hole's_images_already_included_eV": 2.23}}], "agreement_of_the_functionals": {"shifts_whose_sign_they_agree_on": 5, "shifts_whose_sign_they_disagree_on": 0, "other_shifts_within_0.1_eV_of_zero_in_one_or_more": 1, "their_mean_span": "0.10 eV, or 28% of the shifts' mean size"}, "clean_face's_top_atoms'_binding_energies_in_r²SCAN_eV": ["Ga bonded to 3 As, 0.7 Å deep: 1122.11"], "structure": {"about": "In Å, with z along the outward normal. The atoms with lines are numbered, and the rest of the species and the slab's nearest atoms follow.", "cell_ang": [[11.98, 0.0, 0.0], [0.0, 11.295, 0.0], [0.0, 0.0, 25.0]], "atoms": ["Si1 0.00 0.00 0.00", "O2 -1.37 -0.10 -0.94", "C3 -2.53 -0.84 -0.43", "O4 -0.03 1.32 0.91", "C5 -3.16 -0.14 0.74", "Ga6 -1.89 1.04 -2.73", "C 3.21 -0.32 0.66", "C 2.48 -0.93 -0.51", "O 1.37 -0.09 -0.95", "H 2.57 -0.25 1.54", "H 3.59 0.67 0.41", "H 4.06 -0.96 0.91", "H 2.09 -1.92 -0.30", "H 3.14 -1.01 -1.38", "H -4.04 -0.70 1.06", "H -2.48 -0.08 1.60", "H -3.47 0.87 0.47", "H -2.19 -1.85 -0.19", "H -3.21 -0.91 -1.27", "C 0.93 -2.66 2.66", "C 0.09 -1.45 2.34", "O -0.04 -1.32 0.93", "H 0.49 -3.55 2.22", "H 1.94 -2.55 2.27", "H 0.99 -2.80 3.74", "H -0.92 -1.56 2.76", "H 0.52 -0.53 2.76", "C 0.14 3.69 1.25", "C 0.90 2.41 1.05", "H -0.49 3.63 2.14", "H 0.84 4.52 1.38", "H -0.48 3.90 0.38", "H 1.54 2.47 0.16", "H 1.54 2.19 1.91", "Ga 1.90 1.05 -2.76", "As 0.00 2.49 -2.40", "As -1.97 -0.74 -4.43", "As -3.97 2.25 -2.24", "As 4.03 -3.51 -2.29", "As -4.00 -3.50 -2.29", "As 3.98 2.25 -2.24", "As 0.01 -3.45 -2.26", "As 1.99 -0.74 -4.43", "Ga 3.99 -2.18 -4.39", "Ga -3.97 -2.18 -4.39", "Ga -3.97 3.41 -4.42"]}, "run_times": ["the ground state of a slab in VASP, in PBEsol and then r²SCAN, with its answer to a field (93 atoms): 1,187 s on 16 vCPUs (AMD EPYC).", "the ground state of a slab in VASP, in PBEsol and then r²SCAN and then HSE06 (93 atoms): 1,426 s on 16 vCPUs (AMD EPYC).", "a core hole of a slab in VASP, in PBEsol and then r²SCAN, 6 runs (93 atoms): 523 to 709 s each on 16 vCPUs (AMD EPYC, Intel Xeon).", "a core hole of a slab in VASP, in PBEsol and then r²SCAN and then HSE06, 6 runs (93 atoms): 1,033 to 1,557 s each on 16 vCPUs (AMD EPYC, Intel Xeon)."]}